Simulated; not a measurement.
{"formula": "TaV4W", "space_group": "F-43m", "property": "electron–phonon coupling and superconductivity", "method": {"name": "Harmonic phonons and their coupling to the electrons by linear response in r²SCAN, without spin–orbit coupling, and then the isotropic Eliashberg equations, with an assumed μ* of 0.13, the conventional value (arXiv:cond-mat/9604124), which we take at the phonons' root mean square energy", "program": "dft", "known_error": "In our tests on 39 superconductors it gave 0.3 to 5.5 times the measured transition temperature, and typically 1.3 times, on 20 its λ was typically 1.5 times the value inferred from experiment, and a few metals that hardly superconduct, or don't, got transitions of up to 12 K."}, "notes": ["The mesh of phonons stands for a supercell 12 Å wide. The electrons' smearing of 0.4 eV, with which the phonons were calculated, can hide a weak charge-density wave. For the sums over the Fermi surface, the phonons and their coupling were interpolated onto a much denser mesh.", "Spin–orbit coupling is left out, which may matter with Ta and W.", "A transition temperature of zero means that none was found down to 0.1 K."], "caution": "Some of these results are doubtful; see the notes after them.", "structure": {"cell": {"a": 7.029}, "sites": [["Ta", "4a", 0, 0, 0], ["V", "16e", 0.625, 0.625, 0.625], ["W", "4c", 0.25, 0.25, 0.25]], "relaxed_in": "r²SCAN", "starting_structure": "a calculated one from the Open Quantum Materials Database"}, "values": {"electron_phonon_coupling_lambda": 0.11, "lambda_by_the_element_that_moves": {"Ta": 0.01, "V": 0.08, "W": 0.01}, "three_lowest_branches_share_of_lambda_percent": 19, "most_strongly_coupled_share_of_the_zone_that_gives_half_of_lambda_percent": 44, "superconducting_temperature_K": 0.0, "superconducting_temperature_at_other_mu_star_K": {"0.10": 0, "0.16": 0}, "superconducting_temperature_anisotropic_K": 0.0, "sommerfeld_coefficient_with_phonon_enhancement_mJ_per_K2_per_mol_of_formula_units": 3.3, "states_of_both_spins_at_fermi_level_per_eV_per_atom": 0.21, "plasma_energy_eV": 3.4, "root_mean_square_fermi_speed_1e6_m_per_s": 0.55, "coupling_weighted_logarithmic_mean_phonon_energy_meV": 26, "coupling_weighted_root_mean_square_phonon_energy_meV": 31, "lambda_times_mean_square_phonon_energy_meV2": 100, "phonon_energy_below_which_half_of_lambda_lies_meV": 31, "highest_phonon_energy_meV": 51}, "ground_state": {"method": "r²SCAN", "program": "dft", "energy_above_hull_meV_per_atom": 0, "magnetic_order": "none"}, "notes_on_the_results": {"notes": ["The density of states is averaged over much less than 0.1 eV, and a mean over that range differs from it.", "With an eighth of the points on the mesh for the Fermi surface, λ comes out within 1%. The full mesh's density of states is within 3% of the converged one. The phonons' own mesh wasn't refined. At q = (0.5, 0.5, 0.5) in the reciprocal axes of the cell that is given, where a distortion would double the primitive cell, the phonons are merely interpolated, so an instability there could be missed."]}, "run_times": {"this_property": ["r²SCAN single point, 2 runs (6 atoms): 7 s (5×5×5 k-mesh) and 25 s (1,024 k-points) on 4 vCPUs (Intel Xeon).", "r²SCAN relaxation (6 atoms, 432 k-points, 4 steps): 17 s on 4 vCPUs (Intel Xeon).", "r²SCAN DFPT electron–phonon coupling with its ground state, Boltzmann resistivity and Eliashberg equations (6 atoms, 432 k-points, 16-point q-mesh, 8,192-point fine k- and q-mesh): 20 min on 16 vCPUs (Intel Xeon).", "Together these used 5.4 vCPU-hours."]}}